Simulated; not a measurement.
{"formula": "Ba2YAmO6", "space_group": "Fm-3m", "property": "magnetic ground state among collinear orders", "method": {"name": "r²SCAN", "program": "dft", "known_error": "On compounds of Ce, Yb and the actinides in our tests, it told rightly whether a magnet has a net moment or is an antiferromagnet in 29 of 41, and gave moments to 30 of 43 that have no magnetic order."}, "notes": ["The moments are spins alone, and a site's is that within a sphere whose radius is about 0.4 of its atom's shortest bond.", "The values with spin–orbit coupling rest on a further run, with no atom moved and the spins started along c. All the others leave it out.", "Nearly all the compounds of Am from which the hull is built are copies of like elements' compounds, so a missing competing phase is likelier than usual.", "A partly filled 5f shell has several states in r²SCAN, and a calculation can end in one that is up to 0.1 eV per atom above the lowest, with another gap and another ranking of the magnetic orders. In our tests against measurement, r²SCAN bound trivalent americium too weakly, by about 0.8 eV for each Am atom, and tetravalent by 0.4. So it can make americium divalent where it really isn't.", "The moments on americium are the spins alone, without the orbital moment, which opposes the spin and is usually as large or larger. The real moments on americium, and their order, may be quite different, or they may vanish.", "r²SCAN puts the filled 5f levels of americium too high and the empty ones too low, so the real gap may be much wider than r²SCAN's, as it was by 1.5 to 2 eV in our tests of three dioxides.", "With spin–orbit coupling a gap in r²SCAN is usually too narrow, so it needn't be nearer the real one than the gap without."], "caution": "Some of these results are doubtful; see the notes after them.", "values": {"magnetic_order": "antiferromagnetic", "kind_of_order_is_decided_in_this_method": true, "net_moment_μB_per_formula_unit": 0.0, "site_moments_μB": {"Am": [3.93, -3.93], "O": [0.08, -0.08]}, "with_spin_orbit": {"sizes_of_spin_moments_μB": {"Am": 3.73}}, "without_it_on_the_same_k_points": {"sizes_of_spin_moments_μB": {"Am": 3.93}}, "list_of_orders": [{"order": "the ground state's order (spins opposed in half of the Am–Am pairs at 6.13 Å)", "energy_meV_per_magnetic_atom": -9.5}, {"order": "spins opposed in 2/3 of the Am–Am pairs at 6.13 Å", "energy_meV_per_magnetic_atom": -0.1}, {"order": "parallel spins", "energy_meV_per_magnetic_atom": 0}]}, "structure": {"cell": {"a": 8.674}, "sites": [["Ba", "8c", 0.25, 0.25, 0.25], ["Y", "4a", 0, 0, 0], ["Am", "4b", 0.5, 0.5, 0.5], ["O", "24e", 0.256, 0, 0]], "relaxed_in": "r²SCAN", "starting_structure": "a guess, made by putting other elements into another crystal's structure, with its cell estimated from like compounds, by learned potentials and a fit to DFT's volumes"}, "ground_state": {"method": "r²SCAN", "program": "dft", "energy_above_hull_meV_per_atom": 15}, "notes_on_the_results": {"notes": ["By their coarse meshes of k-points, the list's energies can be several meV off.", "The crystal lies 15 meV per atom above another structure of this formula, one built by analogy with a form of Ba₂YUO₆, in space group I4/m.", "Spins are opposed in half of the Am–Am pairs at 6.13 Å and in all at 8.67 Å. The spins form alternating (111) layers, 5.0 Å apart. With its spins parallel, the net moment is 4.00 μB per formula unit, which counts the spin outside the spheres too.", "This is the lowest state found from three collinear starts. The list's distances and energies, per Am, are from rougher runs with fewer k-points, on the structure relaxed from parallel spins. With the full k-points, and relaxed only where that promised a gain, this state lies 9.5 meV per Am below parallel spins. Relaxing this order promised next to no gain, so its structure is the one to which the parallel start relaxed."]}}